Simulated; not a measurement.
{"step": "Al(C2H5)2(Cp)* → Al(C2H5)2* + (Cp)*", "abbreviations": {"Cp": "cyclopentadienyl, C5H5"}, "face": "Al₃Sc(111)", "about": "Part of a network of reactions for the thermal atomic layer deposition of Al3Sc on itself. The slab was cut from the crystal at rev-vdW-DF2's lattice (a = 4.094 Å), and is 7.3 Å thick, with its lowest 50% of atoms held and Al and Sc outermost. In rev-vdW-DF2 it had the lowest surface energy of 9 endings of 5 low-index faces that aren't polar, each in its smallest cell, at chemical potentials midway between those of the film's equilibria with its two neighbouring solids. In rev-vdW-DF2's tests of this slab with Cl, CO and an adatom, a finer k-mesh than the energies' moved an energy of adsorption by up to 0.03 eV (2.3%), a wider cell (where the site was the same) by 0.04 eV (2.8%), and more held layers by 0.11 eV (7.6%), where the percentages are of those energies' mean size.", "method": "Plane-wave PAW DFT in our DFT code. rev-vdW-DF2 made the structures and vibrations, from starts that learned potentials proposed, and r²SCAN+rVV10, optB88-vdW and RPBE are single points on those structures. optB88-vdW is close kin to rev-vdW-DF2, so their agreement shows little, and RPBE has no dispersion, so it binds large fragments too weakly. A star marks what is adsorbed. Each fragment is alone in its cell on a clean face, where a film that grows is crowded and rough. Energies are electronic, with no zero-point energy unless they say so. The slab is Al84Sc28, with its lowest 56 atoms held, in a cell of 2.03 nm² by 25 Å, with a dipole correction. Its k-mesh is 2×2 shifted for structures and 2×2 shifted for energies, which are extrapolated from a Gaussian smearing of 0.2 eV. Each energy had a search for lower electronic states. rev-vdW-DF2's also tested for a magnet, and the other methods have spin only where it found one. Wavenumbers are with the slab held still, so by the reduced mass the stretch of a bond to one of its atoms is too low, by up to about half where that atom is much the lighter. Reactants and products are each at their lowest found, and apart, from runs that aren't among those timed here. Free molecules and solids were relaxed in rev-vdW-DF2 too, in cells and meshes of their own, and each method has one cutoff for them and the slab. Atoms count as bonded within 1.22 times the sum of their covalent radii plus 0.1 Å, and hollows of different stacking aren't told apart.", "search": "The learned potential PET-MAD began 32 scans, and refined the lowest, which it also tried at 24 other places. Another learned potential climbed from 32 copies of the lowest tops. DFT tried 4 of the lowest paths, and a lower one may exist. Moves between sites and conformers are taken to be faster than the step. One calculator jumped between all these structures, which is the likely cause of any warning on its trajectory's energy.", "known_errors": ["Against 15 barriers of small molecules on Ru, Rh, Ir and NiAl, derived from measurements (three are those of functionals that match molecular beams, one of them RPBE), the mean absolute error was 0.41 eV (46% of the mean size) in rev-vdW-DF2, 0.50 (55%) in r²SCAN+rVV10, 0.35 (39%) in optB88-vdW and 0.16 (18%) in RPBE. On average rev-vdW-DF2 put the 7 from the gas 0.56 eV (77%) too low, the 5 splittings on the surface 0.29 eV (31%) too low and the 3 recombinations 0.28 eV (22%) too high. In rev-vdW-DF2, 29 differences between them of over 0.2 eV (0.87 on average) were 58% off, and 86% had the right sign. So rev-vdW-DF2 missed our pass mark (0.2 eV and 25%, with differences under 50% off and 85% right in sign). RPBE met it. Trends between faces are barely tested. No measured case had a halogen, a precursor or a large ligand, or was on Mo or a silicide.", "In all 26 whole reactions that were checked against tabulated enthalpies (of metal halides, carbonyls and RuO₄), all four methods put the way from the gaseous precursor to the film too far uphill, by a mean 1.6 to 1.9 eV a molecule (47% to 57% of the mean size). Their spread doesn't show this error, and how it's shared among the steps is unknown.", "A random 162 steps were searched again on PET-MAD alone, about three times as hard and from another seed. In rev-vdW-DF2 its top was over 0.1 eV lower (about 14% of a typical barrier) in 24, and that much higher in 11. Only 10 of the lower ones were converged saddles that lead to the products, and those were at most 0.5 eV lower.", "As a test of the program alone, VASP made r²SCAN+rVV10 single points on the same structures for 1099 steps of smaller fragments without spin. Its barriers differed from our DFT code's by a mean 0.004 eV (0.6% of their mean size), and by at most 0.03."], "outcome": "The top is a saddle that was converged on DFT's forces, with a negative curvature along its mode. DFT relaxations from its two sides gave the structures before and after it. Those could stop at 0.05 eV/Å, so either may be a shelf and no true minimum.", "top_above_the_reactants_eV": {"rev-vdW-DF2": 0.15, "r²SCAN+rVV10": 0.25, "optB88-vdW": 0.06, "RPBE": -0.13, "range": "0.38 eV, 258% of their mean size (0.19 eV without RPBE)"}, "top_above_the_free_molecule_eV": {"rev-vdW-DF2": -1.43, "r²SCAN+rVV10": -1.43, "optB88-vdW": -1.48, "RPBE": 0.27, "range": "1.75 eV, 152% of their mean size (0.05 eV without RPBE)", "signs": "differ, but only by RPBE's"}, "reaction_energy_eV": {"rev-vdW-DF2": -1.0, "r²SCAN+rVV10": -0.93, "optB88-vdW": -1.04, "RPBE": -1.45, "range": "0.52 eV, 47% of their mean size (0.11 eV without RPBE)", "signs": "agree"}, "rates": {"about": "By transition-state theory, at kT/h over the highest in free energy of the top and the two sides, with no tunnelling, diffusion or count of equivalent paths. Where two fragments meet, a constant is per site, and is to be multiplied by both coverages. The adsorbate's atoms vibrate harmonically on a rigid slab, with imaginary modes and those under 50 cm⁻¹ raised to that, which understates the entropy of what is loosely bound.", "°C": [200, 300, 400], "forward": {"rev-vdW-DF2_zero_point_change_to_the_top_eV": 0.03, "rev-vdW-DF2_prefactor_over_the_top_at_300_°C_per_s": "2.5e+13", "log10_rate_constant_per_s": {"rev-vdW-DF2": [11.4, 11.8, 12.0], "r²SCAN+rVV10": [10.3, 10.9, 11.3], "optB88-vdW": [12.4, 12.6, 12.8], "RPBE": [13.0, 13.1, 13.1], "range": [2.7, 2.2, 1.8], "range_without_RPBE": [2.1, 1.7, 1.5]}}, "backward": {"rev-vdW-DF2_zero_point_change_to_the_top_eV": -0.04, "rev-vdW-DF2_prefactor_over_the_top_at_300_°C_per_s": "7.6e+11", "log10_rate_constant_per_s": {"rev-vdW-DF2": [0.0, 2.1, 3.6], "r²SCAN+rVV10": [-0.3, 1.8, 3.3], "optB88-vdW": [0.6, 2.6, 4.0], "RPBE": [-3.2, -0.6, 1.3], "range": [3.8, 3.2, 2.7], "range_without_RPBE": [0.9, 0.8, 0.7]}}, "from_the_gas": {"about": "Of an ideal gas that is trapped at every collision, and then either leaves or takes this step, on 15 sites a nm².", "collisions_per_site_and_s_at_10_Pa": [6600.0, 6000.0, 5500.0], "log10_chance_per_collision": {"rev-vdW-DF2": [0.0, 0.0, 0.0], "r²SCAN+rVV10": [0.0, 0.0, 0.0], "optB88-vdW": [0.0, 0.0, 0.0], "RPBE": [-10.8, -10.0, -9.4], "range": [10.8, 10.0, 9.4], "range_without_RPBE": [0.0, 0.0, 0.0]}}}, "in_rev-vdW-DF2": {"apart": {"Al(C2H5)2(Cp)*": "Al to 2 Al and 1 Sc; C to 1 Sc (×3); H to 1 Sc; C to 1 Al and 1 Sc (×2); C to 1 Al", "Al(C2H5)2*": "Al to 2 Al and 1 Sc; C to 1 Sc; H to 1 Sc", "(Cp)*": "C to 1 Sc (×5)"}, "along_the_path": {"before": {"eV_against_the_top_on_the_structures_mesh": -0.07, "parting_Al1–C24_Å": 2.23, "bonded": "Al to 2 Al and 1 Sc; C to 1 Sc (×2); H to 1 Sc"}, "top": {"eV_against_the_top_on_the_structures_mesh": 0.0, "parting_Al1–C24_Å": 2.58, "bonded": "Al to 2 Al and 1 Sc; C to 1 Sc (×3); H to 1 Sc"}, "after": {"eV_against_the_top_on_the_structures_mesh": -1.03, "parting_Al1–C24_Å": 3.94, "bonded": "Al to 2 Al and 1 Sc; C to 1 Sc (×6); H to 1 Sc"}}, "at_the_top": {"bonds_to_the_slab_Å": {"Al1–Al(s)": [2.65, 2.89], "Al1–Sc(s)": [2.96], "C2–Sc(s)": [2.81], "H3–Sc(s)": [2.22], "C18–Sc(s)": [2.45], "C20–Sc(s)": [2.79]}, "own_bonds_Å": {"Al1–C2": 2.03, "C2–C5": 1.54, "Al1–C9": 2.01, "C9–C12": 1.53, "C16–C18": 1.41, "C18–C20": 1.43, "C20–C22": 1.41, "C16–C24": 1.44, "C22–C24": 1.42}, "bader_charge_e": -0.58, "bader_charges_e": {"Al1": 1.57, "C2": -0.68, "C5": 0.03, "C9": -0.62, "C12": 0.01, "C16": -0.12, "C18": -0.22, "C20": -0.14, "C22": -0.06, "C24": -0.23}, "work_function_eV": {"clean": 4.43, "with_it": 4.17}, "d_band_centre_of_the_bonded_atoms_when_clean_eV": 1.96, "largest_move_of_a_slab_atom_Å": 0.3, "wavenumbers_cm-1": "88i 50 53 63 83 94 111 117 120 139 143 158 166 210 217 224 252 260 304 499 531 573 585 590 600 684 718 733 793 816 831 855 893 904 933 962 981 989 992 994 1033 1045 1107 1152 1183 1218 1221 1227 1316 1327 1340 1356 1372 1391 1397 1412 1427 1437 1448 1449 2704 2799 2892 2908 2910 2918 2934 2960 2965 2978 3057 3078 3113 3122 3158", "structure_Å": "Al1 0.00 0.00 2.14; C2 -1.93 -0.08 2.75; H3 -2.76 0.09 2.02; H4 -2.01 0.84 3.37; C5 -2.34 -1.30 3.59; H6 -3.40 -1.25 3.89; H7 -2.21 -2.24 3.03; H8 -1.75 -1.38 4.51; C9 1.12 1.12 3.38; H10 0.45 1.97 3.60; H11 1.21 0.56 4.33; C12 2.50 1.66 2.98; H13 2.39 2.40 2.15; H14 2.99 2.21 3.80; H15 3.19 0.87 2.65; C16 0.81 -3.56 2.67; H17 -0.13 -4.10 2.70; C18 2.09 -4.14 2.52; H19 2.29 -5.20 2.39; C20 3.07 -3.12 2.73; H21 4.15 -3.27 2.77; C22 2.39 -1.94 3.10; H23 2.87 -1.02 3.41; C24 1.00 -2.19 3.07; H25 0.24 -1.65 3.65; Sc(s) -1.98 0.01 -0.06; Al(s) 0.17 -1.85 -0.08; Al(s) 0.74 1.01 -0.19; Sc(s) 2.35 -3.76 0.11"}}, "notes": ["Whatever has over nine atoms other than H is in a wider cell than the rest. Each energy is taken against its own cell's clean slab.", "In RPBE the reactant lies above the free molecule at this structure, so that method's rates here mean little.", "No barrier was sought between the gas and its adsorbed state.", "In RPBE the top lies below the reactants or the products, so the barrier is only the rise to the higher of those."], "doubts": ["Some of these results are doubtful; see the notes after them."], "notes_on_the_results": {"doubts": ["Al(C2H5)2(Cp)* has a ring that lies on the slab, and holds its Al by only one carbon, so it's well on the way to splitting."]}, "run_times": ["a search for a fragment's poses with the learned potential PET-MAD (137 atoms): 2,124 s on 16 vCPUs (AMD EPYC).", "a search for a step's saddles with the learned potential PET-MAD (137 atoms): 2,122 s on 16 vCPUs (AMD EPYC).", "rev-vdW-DF2 search for a saddle and its ends in our DFT code, with the learned potential PET-MAD choosing the steps, 2 runs (137 atoms): 1,002 to 1,951 s each on 16 vCPUs (AMD EPYC).", "rev-vdW-DF2 relaxation of a slab in our DFT code (112 atoms): 53 s on 16 vCPUs (AMD EPYC).", "rev-vdW-DF2 single point on a slab in our DFT code, with a search for lower electronic states, 3 runs (112 to 137 atoms): 30 to 324 s each on 16 vCPUs (AMD EPYC).", "r²SCAN+rVV10 single point on a slab in our DFT code, with a search for lower electronic states, 2 runs (112 to 137 atoms): 98 to 126 s each on 16 vCPUs (AMD EPYC).", "optB88-vdW single point on a slab in our DFT code, with a search for lower electronic states, 2 runs (112 to 137 atoms): 43 to 45 s each on 16 vCPUs (AMD EPYC).", "RPBE single point on a slab in our DFT code, with a search for lower electronic states, 2 runs (112 to 137 atoms): 31 to 47 s each on 16 vCPUs (AMD EPYC).", "searches for saddles and their ends with a learned potential, and not DFT (137 atoms): 26 s on one shared H100.", "rev-vdW-DF2 force constants of an adsorbate by finite differences in our DFT code, 5 runs (137 atoms): 572 to 820 s each on 16 vCPUs (AMD EPYC)."]}